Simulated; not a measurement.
{"formula": "LaCuZn4", "space_group": "P-6m2", "property": "orbital make-up of the electronic states", "method": {"name": "r²SCAN, with Löwdin's projections of the states", "program": "our DFT code", "known_error": "In our tests on 61 crystals, our DFT code and VASP agreed within 0.05 eV on a centre and 1 point on a share nine times in ten, but another choice of orbitals often changes a share by 10 to 60% of itself, and typically moves a centre by 0.1 eV, or by 0.3 for an early metal's d and 0.7 for a metal's p."}, "notes": ["Our DFT code projects the states on free atoms' orbitals, made orthogonal by Löwdin's method, and our own script averages over energy, so counts and shares are approximate.", "A shell's centre is the mean energy of the middle 80% of its filled states, over all its element's atoms, and its marks are the means around their 10% and 90% points. Its count includes its share of the bonds, so a formally empty shell has one too.", "In our tests against measurement (in arXiv:1505.05245 and arXiv:2007.11150), r²SCAN put the d states of Zn and Cd 1.6 to 3.2 eV too high.", "Energies are from the Fermi level, and states are counted down to −12 eV, or −17 for La 5d and Zn 3d. A shell may have gaps between its marks, so its centre is a mean and needn't be a level. Weight in a distant band can pull a mark far out, and the centre too.", "Densities of states are of both spins, and are converged to about 5%, except beside narrow peaks and in dips. Those at the Fermi level are averaged over about 0.1 eV, so beside a steep edge they take in its tail.", "The d shell of La is wide enough to take in part of the neighbours' states, so its weight in the filled states and at the Fermi level can be too high.", "The f shell of La is empty in the free atom, so its count is mixed in from other states, and its weight in the filled states and at the Fermi level depends much on the projection."], "caution": "Some of these results are doubtful; see the notes after them.", "structure": {"cell": {"a": 5.333, "c": 4.22}, "sites": [["La", "1a", 0, 0, 0], ["Cu", "1c", "1/3", "2/3", 0], ["Zn", "1e", "2/3", "1/3", 0], ["Zn", "3k", 0.4975, 0.5025, 0.5]], "relaxed_in": "r²SCAN", "starting_structure": "a guess, made by putting other elements into another crystal's structure, and relaxing or resizing it with learned potentials"}, "values": {"filled_shells": {"La 5d": {"electrons_per_atom": 3.1, "centre_eV": -2.11, "lower_mark_eV": -6.5, "upper_mark_eV": -0.3}, "La 4f": {"electrons_per_atom": 0.2, "centre_eV": -1.63, "lower_mark_eV": -5.5, "upper_mark_eV": -0.2}, "Cu 3d": {"electrons_per_atom": 9.8, "centre_eV": -3.19, "lower_mark_eV": -3.8, "upper_mark_eV": -2.5}, "Zn 3d": {"electrons_per_atom": 10.0, "centre_eV": -7.47, "lower_mark_eV": -8.0, "upper_mark_eV": -7.0}}, "states_at_the_fermi_level_per_eV_per_atom": 0.41, "mean_states_per_eV_per_atom_in_ranges_from_the_fermi_level": {"−1.5 to 0 eV": 0.45, "−0.3 to 0 eV": 0.43, "0 to 0.3 eV": 0.39, "0 to 1.5 eV": 0.33}, "shares_at_the_fermi_level_percent": {"La 5d": 37, "La 4f": 5, "Cu 3d": 3, "Zn 3d": 1, "the rest": 53}, "states_at_the_fermi_level_per_eV_per_atom_of_its_element": {"La 5d": 0.93, "La 4f": 0.12, "Cu 3d": 0.083, "Zn 3d": 0.008}}, "ground_state": {"method": "r²SCAN", "program": "our DFT code", "energy_above_hull_meV_per_atom": 0, "magnetic_order": "none"}, "notes_on_the_results": {"notes": ["Within 1.5 eV of the Fermi level the density of states, per eV and atom and averaged over about 0.1 eV, is highest (0.53) at −0.45 eV. Within 1.5 eV of the Fermi level it is lowest (0.25) at +1.15 eV.", "The rest of the states lies in shells that aren't named, such as most elements' outer s, or in no orbital, as between the atoms. At the Fermi level it is so large that the named shells are a poor description. Most metals' empty p shells aren't projected on, so their neighbours' counts and shares take in part of that weight."]}, "run_times": {"this_property": ["Our DFT code, r²SCAN single point with density of states (6 atoms, 576 k-points, 3,136-point k-mesh for the density of states): 52 s on 4 vCPUs (AMD EPYC)."]}}